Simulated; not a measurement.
{"formula": "BaZnBi2", "space_group": "I4/mmm", "property": "phonon spectrum", "method": {"name": "harmonic phonons by finite displacements in r²SCAN+rVV10", "program": "Our DFT code for the forces and phonopy 4.13 for the interpolation, with our own scripts for the force constants and sums", "known_error": "In our tests of r²SCAN, 11 of 136 crystals with a measured structure had an imaginary mode, and in 7 crystals whose lowest mode was at 20i to 73i cm⁻¹, VASP's lay within 9 cm⁻¹ of it."}, "notes": ["The force constants are from frozen waves at 10 distinct wavevectors, on a superlattice that is at least 13 Å across.", "The electrons are smeared by 0.15 eV, which weakens any anomaly that comes from the Fermi surface.", "The zone's boundary is listed only where a wave doubles the cell.", "In a metal an imaginary mode can depend on the functional: in our test on a compound without moments, one of about 70i cm⁻¹ in r²SCAN was a real 75 in PBEsol.", "The k-points can move a metal's low modes far: in our tests a denser mesh raised one by half in one metal, and made a large imaginary one real in another.", "The dispersion's lines are in the reciprocal axes of the conventional cell, and run from Γ up to the wave that doubles the primitive cell. A point with * is interpolated, which is least sure for the lowest branches, and can make a real mode imaginary.", "A negative frequency is an imaginary one.", "Wavevectors q are in the reciprocal axes of the conventional cell.", "The vibrations are calculated without spin–orbit coupling, which can shift them with such heavy atoms."], "caution": "Some of these results are doubtful; see the notes after them.", "structure": {"cell": {"a": 4.608, "c": 23.812}, "sites": [["Ba", "4e", 0, 0, 0.1196], ["Zn", "4d", 0, 0.5, 0.25], ["Bi", "4c", 0, 0.5, 0], ["Bi", "4e", 0, 0, 0.3197]], "relaxed_in": "r²SCAN+rVV10", "starting_structure": "a calculated one from the Materials Project"}, "values": {"has_imaginary_modes": true, "most_imaginary_frequency_cm-1": -56, "most_imaginary_at": "Γ", "highest_frequency_cm-1": 166, "optical_frequencies_at_gamma_cm-1": [-56, -56, 36, 36, 40, 40, 45, 52, 81, 81, 83, 83, 85, 99, 101, 108, 108, 122, 129, 129, 165], "frequencies_at_zone_boundary_cm-1": {"q = (0, 0, 1)": [-56, -56, 21, 21, 23, 23, 30, 32, 45, 45, 52, 79, 81, 81, 83, 83, 89, 108, 108, 114, 122, 129, 129, 166], "q = (1/2, 1/2, 0)": [10, 44, 48, 50, 50, 50, 53, 56, 57, 70, 73, 78, 79, 93, 93, 94, 94, 96, 111, 112, 129, 129, 144, 145], "q = (1/2, 0, 1/2)": [30, 32, 48, 52, 52, 59, 66, 68, 74, 75, 80, 82, 85, 91, 93, 100, 103, 105, 118, 118, 120, 120, 146, 146]}, "dispersion_cm-1": {"(ζ, 0, 0)": {"ζ = 0": [-56, -56, 0, 0, 0, 36, 36, 40, 40, 45, 52, 81, 81, 83, 83, 85, 99, 101, 108, 108, 122, 129, 129, 165], "ζ = 1/4*": [22, 34, 35, 41, 45, 46, 50, 55, 57, 59, 69, 71, 79, 85, 90, 94, 97, 103, 112, 113, 125, 129, 131, 153], "ζ = 1/2": [28, 34, 46, 52, 52, 61, 64, 68, 74, 75, 80, 83, 84, 91, 93, 99, 104, 105, 118, 118, 120, 120, 146, 146], "ζ = 3/4*": [23, 23, 38, 42, 46, 50, 53, 54, 55, 60, 67, 73, 80, 83, 83, 93, 102, 104, 112, 113, 125, 129, 130, 154], "ζ = 1": [-56, -56, 21, 21, 23, 23, 30, 32, 45, 45, 52, 79, 81, 81, 83, 83, 89, 108, 108, 114, 122, 129, 129, 166]}, "(ζ, ζ, 0)": {"ζ = 0": [-56, -56, 0, 0, 0, 36, 36, 40, 40, 45, 52, 81, 81, 83, 83, 85, 99, 101, 108, 108, 122, 129, 129, 165], "ζ = 1/8*": [-32, 18, 20, 27, 35, 39, 44, 48, 52, 55, 56, 74, 82, 84, 85, 91, 98, 100, 107, 119, 122, 127, 131, 157], "ζ = 1/4": [30, 33, 36, 41, 45, 50, 54, 63, 65, 69, 79, 80, 85, 91, 92, 94, 96, 101, 101, 121, 124, 129, 137, 146], "ζ = 3/8*": [32, 39, 41, 49, 50, 50, 58, 58, 69, 72, 74, 81, 87, 93, 93, 95, 95, 96, 105, 114, 127, 127, 144, 144], "ζ = 1/2": [10, 44, 48, 50, 50, 50, 53, 56, 57, 70, 73, 78, 79, 93, 93, 94, 94, 96, 111, 112, 129, 129, 144, 145]}, "(0, 0, ζ)": {"ζ = 0": [-56, -56, 0, 0, 0, 36, 36, 40, 40, 45, 52, 81, 81, 83, 83, 85, 99, 101, 108, 108, 122, 129, 129, 165], "ζ = 1/4*": [-56, -56, 6, 6, 8, 34, 34, 41, 41, 44, 52, 81, 81, 83, 83, 84, 94, 106, 108, 108, 122, 129, 129, 165], "ζ = 1/2": [-56, -56, 11, 11, 16, 31, 31, 41, 43, 43, 52, 81, 81, 81, 83, 83, 91, 108, 108, 111, 122, 129, 129, 165], "ζ = 3/4*": [-56, -56, 17, 17, 24, 27, 27, 37, 44, 44, 52, 80, 81, 81, 83, 83, 90, 108, 108, 113, 122, 129, 129, 166], "ζ = 1": [-56, -56, 21, 21, 23, 23, 30, 32, 45, 45, 52, 79, 81, 81, 83, 83, 89, 108, 108, 114, 122, 129, 129, 166]}}, "density_of_states": {"bin_width_cm-1": 10, "percent_of_modes": [0, 1, 4, 7, 9, 11, 7, 9, 10, 13, 7, 4, 9, 2, 5, 1, 0], "percent_imaginary": 1.0}, "mean_frequency_cm-1": null, "zero_point_energy_meV_per_atom": null, "vibrational_entropy_J_per_K_mol_atoms": null, "isochoric_heat_capacity_J_per_K_mol_atoms": null}, "ground_state": {"method": "r²SCAN+rVV10", "program": "our DFT code", "energy_above_hull_meV_per_atom": 1, "magnetic_order": "none"}, "notes_on_the_results": {"notes": ["The imaginary modes weren't calculated again with more k-points, although too few can make one where the bands are steep.", "There are imaginary modes at 3 of the 10 wavevectors that were calculated. The lowest calculated mode is 56i cm⁻¹ at Γ. It has 99% of its kinetic energy on Bi, and moves the atoms mostly perpendicular to c. Bi moves furthest. So the crystal, as calculated, would distort at 0 K, unless zero-point motion prevents it. Heat can make such a structure stable, which harmonic phonons can't show.", "The sums over the modes don't count as values, since they need every mode to be real. With every imaginary mode, which is 1.0% of all, taken as a real one of the same size, the sums over the zone give a mean frequency of 82 cm⁻¹, a zero-point energy of 15.2 meV per atom, and at 298 K an entropy of 51.0 and a heat capacity of 24.6 J/(K·mol of atoms).", "It's calculated as a metal, without LO–TO splitting, so if the real crystal has a gap, the top of each band of modes may be too low."]}, "run_times": {"this_property": ["Our DFT code, r²SCAN+rVV10 single point (8 atoms, 512 k-points): 16 s on 4 vCPUs (AMD EPYC 9R45).", "Our DFT code, r²SCAN+rVV10 single point, 49 runs: from 32 s (8 atoms, 512 k-points) to 5.4 min (32 atoms, 128 k-points) on 16 vCPUs (AMD EPYC), summing to 2.0 h.", "phonopy, phonon spectrum and thermal properties from given force constants (8 atoms): 2 s on 4 vCPUs (AMD EPYC).", "phonopy, phonon density of states from given force constants (8 atoms): 2 s on 4 vCPUs (AMD EPYC).", "phonopy, phonon dispersion from given force constants (8 atoms): 2 s on 4 vCPUs (AMD EPYC).", "Together these used 33 vCPU-hours."]}}